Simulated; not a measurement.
{"formula": "Ba2In2O5", "space_group": "I-42m", "property": "Raman spectrum", "method": {"name": "harmonic modes at Γ, from force constants, Born charges and Raman tensors by perturbation theory in r²SCAN, with Placzek's formula for a powder's areas at 532 nm and 300 K, off resonance", "program": "The DFT code, with our own scripts for the modes, their symmetries and their areas", "known_error": "In our tests on 40 insulators, half of 110 measured Raman lines were met within 1.4%, and nine in ten within 7%; the line of largest area was the one that is measured strongest in 8 of 10 crystals (whose spectra we took from memory), and no efficiency was set against a measured one."}, "notes": ["Strongest means of largest area. Widths aren't calculated, and a narrow line may stand taller.", "Only a few kinds of bond are examined in naming a mode's motion, so it may also stretch others.", "Stability away from Γ wasn't calculated.", "The remaining notes are on the crystal's structure and ground state.", "The gap of an oxide of Zn, Cd, In or tetravalent Sn in r²SCAN is often half the real one."], "caution": "Some of these results are doubtful; see the notes after them.", "values": {"lines_allowed_by_symmetry": 15, "strongest_line_cm-1": 506, "strongest_line_percent_of_area": 39, "strongest_line_efficiency_1e-9_per_cm_per_sr": 320, "total_efficiency_1e-9_per_cm_per_sr": 810, "lines": [{"frequency_cm-1": 105, "symmetry": "E", "area_percent_of_strongest": "<1", "kinetic_energy_and_motion": "Ba 76%, In 18%"}, {"frequency_cm-1": 122, "symmetry": "E", "area_percent_of_strongest": 7, "kinetic_energy_and_motion": "Ba 48%, In 31%, O 21%"}, {"frequency_cm-1": 126, "symmetry": "B2", "area_percent_of_strongest": 14, "kinetic_energy_and_motion": "Ba 53%, In 32%, O 15%"}, {"frequency_cm-1": 155, "symmetry": "E", "area_percent_of_strongest": 2, "kinetic_energy_and_motion": "O 79%, Ba 17%"}, {"frequency_cm-1": 158, "symmetry": "E", "area_percent_of_strongest": 4, "kinetic_energy_and_motion": "In 68%, O 21%"}, {"frequency_cm-1": 214, "symmetry": "A1", "area_percent_of_strongest": 34, "kinetic_energy_and_motion": "In 97%"}, {"frequency_cm-1": 232, "symmetry": "E", "area_percent_of_strongest": 30, "kinetic_energy_and_motion": "O 72%, In 27%"}, {"frequency_cm-1": 238, "symmetry": "B2", "area_percent_of_strongest": 20, "kinetic_energy_and_motion": "O 78%, In 22%"}, {"frequency_cm-1": 241, "symmetry": "B1", "area_percent_of_strongest": 2, "kinetic_energy_and_motion": "O 100%"}, {"frequency_cm-1": 246, "symmetry": "A1", "area_percent_of_strongest": 15, "kinetic_energy_and_motion": "O 99%"}, {"frequency_cm-1": 274, "symmetry": "E", "area_percent_of_strongest": 10, "kinetic_energy_and_motion": "O 98%"}, {"frequency_cm-1": 506, "symmetry": "A1", "area_percent_of_strongest": 100, "kinetic_energy_and_motion": "O 99%; stretches In–O"}, {"frequency_cm-1": 557, "symmetry": "E", "area_percent_of_strongest": 13, "kinetic_energy_and_motion": "O 90%; stretches In–O"}, {"frequency_cm-1": 564, "symmetry": "B2", "area_percent_of_strongest": 5, "kinetic_energy_and_motion": "O 94%; stretches In–O"}, {"frequency_cm-1": 697, "symmetry": "B2", "area_percent_of_strongest": "<1", "kinetic_energy_and_motion": "O 99%; stretches In–O"}], "optical_modes_by_where_symmetry_allows_them": {"Raman": "3A1 + B1", "Raman and infrared": "4B2 + 7E", "neither Raman nor infrared": "2A2"}, "mean_electronic_permittivity": 4.14}, "structure": {"cell": {"a": 5.813, "c": 9.261}, "sites": [["Ba", "4c", 0, 0.5, 0], ["In", "4e", 0, 0, 0.2228], ["O", "2a", 0, 0, 0], ["O", "8i", 0.2252, 0.2252, 0.3172]], "relaxed_in": "r²SCAN", "starting_structure": "a calculated one from the Alexandria database"}, "ground_state": {"method": "r²SCAN", "program": "dft", "energy_above_hull_meV_per_atom": 71, "magnetic_order": "none"}, "notes_on_the_results": {"notes": ["In the vibration at 506 cm⁻¹, with the largest move of an atom taken as 0.1 Å, the first-order changes of length include −0.08 to +0.10 Å for In–O (2.05 to 2.29 Å long, and changing most at 2.05) and −0.04 to 0.00 Å for Ba–O (2.67 to 2.91 Å long, and changing most at 2.67).", "For the three strongest lines, the sites with at least 15% of the kinetic energy are: O2 (99%) in the A1 line at 506 cm⁻¹; In (97%) in the A1 line at 214 cm⁻¹; O1 (46%), In (27%) and O2 (26%) in the E line at 232 cm⁻¹. An element's sites are numbered in the structure's order.", "With a least direct gap of only 2.37 eV in r²SCAN, the Raman strengths are rough, and in our test a gap of 1.2 eV gave ZnO the wrong strongest line. They grow fast as a gap narrows, so any error in the gap shows in them, and a laser of 2.33 eV that is near the real gap, or above it, gives other strengths, by resonance.", "Polar modes are given at their transverse frequencies, with only the Raman area that is scattered within about 15 cm⁻¹ of those. Their longitudinal and oblique waves scatter at other frequencies, up to 714 cm⁻¹, and are left out of the lines, the total and the shares.", "The remaining notes are on the crystal's structure and ground state.", "Another structure of this formula, one from the Materials Project in space group Ima2, lies 70 meV per atom below the crystal."]}, "run_times": {"this_property": ["r²SCAN DFPT Γ-point phonons, permittivity and Born charges with their ground state (9 atoms, 5×5×5 k-mesh, further k-points of its own for the field's response): 20 s on 16 vCPUs (Intel Xeon).", "r²SCAN DFPT Raman tensors and χ⁽²⁾ with their ground state (9 atoms, 4×4×4 k-mesh, further k-points of its own for the field's response): 64 s on 16 vCPUs (Intel Xeon).", "Together these used 22 vCPU-minutes."]}}